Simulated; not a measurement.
{"formula": "LiScGe2O6", "space_group": "P2_1/c", "property": "effective masses", "method": {"name": "r²SCAN without spin–orbit coupling or phonons, as the bare bands' conductivity masses, averaged over each edge's carriers at 300 K", "program": "The DFT code and BoltzTraP2 26.3.1", "known_error": "We have no test on bands as narrow as its holes', whose masses depend strongly on the functional, and whose real carriers often hop as small polarons, while in our tests the electrons' masses of 12 semiconductors were 8% off HSE06's."}, "notes": ["A carrier's mass is the harmonic mean over directions.", "The distance to the next band is the least at one k-point, among the states within 0.1 eV of the edge.", "The remaining notes are on the crystal's structure and ground state.", "The gap in r²SCAN is typically 20 to 30% too narrow, by our tests."], "values": {"electron_mass_mₑ": 0.55, "electron_masses_by_direction_mₑ": {"at 4° from [10−1]": 0.49, "at 22° from the normal to the ab plane": 0.53, "along b": 0.63}, "electron_density_of_states_mass_mₑ": 0.53, "effective_density_of_conduction_states_at_300_K_per_cm3": 9.8e+18, "conduction_bottom_at": "Γ", "distance_to_the_next_conduction_band_eV": 0.79, "hole_mass_mₑ": 7.0, "hole_masses_by_direction_mₑ": {"along b": 5.1, "at 6° from the normal to the ab plane": 5.3, "at 6° from a": 24}, "hole_density_of_states_mass_mₑ": 8.7, "effective_density_of_valence_states_at_300_K_per_cm3": 6.4e+20, "valence_top_at": "Γ", "distance_to_the_next_valence_band_eV": 0.0}, "structure": {"cell": {"a": 9.695, "b": 9.108, "c": 5.457, "beta": 102.73}, "sites": [["Li", "4e", 0.2467, 0.0037, 0.4675], ["Sc", "4e", 0.2486, 0.647, 0.4673], ["Ge", "4e", 0.0544, 0.1635, 0.8099], ["Ge", "4e", 0.4498, 0.1613, 0.249], ["O", "4e", 0.1089, 0.1898, 0.1397], ["O", "4e", 0.1336, 0.0052, 0.7383], ["O", "4e", 0.1319, 0.6675, 0.7531], ["O", "4e", 0.365, 0.6699, 0.1847], ["O", "4e", 0.3798, 0.2125, 0.509], ["O", "4e", 0.381, 0.5121, 0.6906]], "relaxed_in": "r²SCAN", "starting_structure": "a calculated one from the Materials Project"}, "ground_state": {"method": "r²SCAN", "program": "dft", "energy_above_hull_meV_per_atom": 1, "magnetic_order": "none"}, "notes_on_the_results": {"notes": ["Two bands meet at the valence top, to within 5 meV."]}, "run_times": {"this_property": ["r²SCAN single point with band energies, 5 runs (40 atoms, 24 k-points): from 13 s (bands at 38 k-points) to 75 s (bands at 320 k-points) on 16 vCPUs (AMD EPYC), summing to 3.9 min.", "r²SCAN single point with band energies (40 atoms, 24 k-points, bands at 1 k-point): 18 s on 4 vCPUs (AMD EPYC).", "BoltzTraP2, band interpolation and Boltzmann transport (40 atoms, 10 bands, 361 irreducible k-points): 9 s on 4 vCPUs (Intel Xeon).", "Together these used 64 vCPU-minutes."]}}